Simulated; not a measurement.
{"formula": "URe2", "space_group": "Cmcm", "property": "electric field gradients and quadrupole couplings", "method": {"name": "r²SCAN", "program": "dft", "known_error": "In our tests on 74 crystals, none a known magnet or with a U, 83 quadrupole couplings lay typically 10% from the measured ones, but small ones can be far off, and in four salts with nearly degenerate d orbitals Fe's Mössbauer splittings were mostly 1.6 to 3 times too large."}, "notes": ["The gradients are for atoms at rest. Vzz is the tensor's principal value of largest size. A coupling is the size of eQVzz/h, for the isotope's tabulated quadrupole moment Q (Stone, IAEA, INDC(NDS)-0833, 2021). A site's number counts its element's sites in the structure's order. The gradients are calculated with harder PAW data than usual, which can change the gradients at elements other than Re by about a tenth.", "Spin–orbit coupling is left out, which can move the gradients at and beside U and Re. In our tests it moved some heavy elements' by next to nothing, and Bi's in Bi₂Se₃ by over half.", "The gradients are those of the magnetic state, whose order, uneven filling of the orbitals or slight distortion can give a site a gradient or an asymmetry that the structure's symmetry forbids. Where it makes a site's atoms differ, the largest is given. An NQR line leaves out the hyperfine field of that order, which would split it.", "The remaining notes are on the crystal's structure and ground state.", "A partly filled 5f shell has several states in r²SCAN, and a calculation can end in one that is up to 0.1 eV per atom above the lowest, with another gap and another ranking of the magnetic orders. In our tests, r²SCAN's volumes for metals with moments on uranium ran from 4% too small to 7% too large.", "DFT can miss strong correlation in the 5f bands of uranium, so the real states at the Fermi level may be quite different.", "r²SCAN can give a metal moments that are too large, or that the real one lacks, and can choose the wrong order."], "caution": "The crystal's structure or ground state is in some doubt; see the notes after the results.", "values": {"sites": {"U": {"Vzz_1e21_V_per_m2": null}, "Re1": {"Vzz_1e21_V_per_m2": -28.8, "asymmetry": 0.48, "Vzz_axis": "at 29° to its shortest bond (to Re)", "isotope": "187Re", "quadrupole_coupling_size_MHz": 1351, "highest_NQR_line_MHz": 389}, "Re2": {"Vzz_1e21_V_per_m2": -16.8, "asymmetry": 0.08, "Vzz_axis": "along b", "isotope": "187Re", "quadrupole_coupling_size_MHz": 789, "highest_NQR_line_MHz": 236}, "Re3": {"Vzz_1e21_V_per_m2": -19.9, "asymmetry": 0.61, "Vzz_axis": "at 21° to its shortest bond (to Re)", "isotope": "187Re", "quadrupole_coupling_size_MHz": 934, "highest_NQR_line_MHz": 264}}}, "structure": {"cell": {"a": 5.885, "b": 8.639, "c": 8.589}, "sites": [["U", "8f", 0, 0.334, 0.0682], ["Re", "4a", 0, 0, 0], ["Re", "4c", 0, 0.8225, 0.25], ["Re", "8g", 0.2527, 0.0807, 0.25]], "relaxed_in": "r²SCAN", "starting_structure": "a measured one from the Crystallography Open Database"}, "ground_state": {"method": "r²SCAN", "program": "dft", "energy_above_hull_meV_per_atom": 0, "magnetic_order": "ferromagnetic"}, "notes_on_the_results": {"notes": ["In 10²¹ V/m², Vzz comes out as −37.3 (asymmetry 0.41) at U. That isn't given as a value, since the f shell may be partly filled, and this calculation can't be relied on for which of its orbitals are filled.", "By Löwdin's projections, Re1's d orbitals hold 5.86 electrons, and dxy + dx²−y² − (dxz + dyz)/2 − dz² is +0.06, with z along the axis of Vzz; Re2's d orbitals hold 5.86 electrons, and dxy + dx²−y² − (dxz + dyz)/2 − dz² is +0.03, with z along the axis of Vzz; Re3's d orbitals hold 5.89 electrons, and dxy + dx²−y² − (dxz + dyz)/2 − dz² is +0.14, with z along the axis of Vzz. These counts move charge from anions to cations, so they compare only between sites with like neighbours, and to about 0.03 electron. A positive imbalance makes Vzz more positive, but uneven p orbitals, which aren't counted, often outweigh it.", "The remaining notes are on the crystal's structure and ground state.", "The ground state's moments on uranium are the spins alone, without the orbital moments that spin–orbit coupling brings. The real moments on uranium, and their order, may be quite different, and in many such metals they vanish."]}, "run_times": {"this_property": ["r²SCAN single point with electric field gradients, 2 runs (12 atoms, spin-polarised, 800 eV cutoff): 3.0 min (384 k-points) and 5.8 min (864 k-points) on 16 vCPUs (AMD EPYC).", "r²SCAN single point (12 atoms, 768 k-points, spin-polarised): 2.3 min on 16 vCPUs (AMD EPYC).", "Together these used 3.0 vCPU-hours."]}}